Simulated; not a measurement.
{"formula": "Ca2PbO4", "space_group": "Pbam", "property": "refractive index and optical absorption", "method": {"name": "r²SCAN by independent particles, moved to HSE06's gap, without excitons, local fields, phonons or spin–orbit coupling", "program": "dft", "known_error": "In our tests on 54 crystals with direct gaps over 1.2 eV, it missed the refractive index measured below the gap by 3% on average, while Abbe numbers were about a quarter too high, and absorption near the edge was often only half the measured."}, "notes": ["If p, d or f levels of Pb form a band edge, spin–orbit coupling mixes them, which can brighten a weak or forbidden transition, though not one that parity forbids, and can shrink the spread between polarisations.", "The onsets share the error of HSE06's gap. In our tests on 150 semiconductors to which it gave 1 to 4 eV, HSE06 missed the measured gap by 0.3 eV on average, and was up to about 1 eV too narrow in ionic ones.", "The remaining notes are on the crystal's structure and ground state.", "The gap in r²SCAN is typically 20 to 30% too narrow, by our tests."], "structure": {"cell": {"a": 5.833, "b": 9.781, "c": 3.387}, "sites": [["Ca", "4g", 0.0723, 0.3184, 0], ["Pb", "2b", 0, 0, 0.5], ["O", "4g", 0.2397, 0.0479, 0], ["O", "4h", 0.1399, 0.7995, 0.5]], "relaxed_in": "r²SCAN", "starting_structure": "a measured one from the Crystallography Open Database"}, "values": {"refractive_index_at_long_wavelengths": 2.04, "electronic_permittivity": 4.15, "refractive_index_at_589_nm": 2.11, "refractive_index_at_589_nm_by_polarisation": {"along a": 2.09, "along b": 2.14, "along c": 2.11}, "birefringence_at_long_wavelengths": 0.034, "birefringence_at_589_nm": 0.046, "abbe_number": 16, "onset_of_direct_absorption_at_1_per_μm_eV": 3.17, "onset_above_band_gap_eV": 0.42, "onset_of_direct_absorption_at_10_per_μm_eV": 3.76, "direct_absorption_at_589_nm_per_μm": 0, "efficiency_of_an_ideal_solar_cell_0.5_μm_thick_by_direct_absorption_percent": 2.7}, "measured": ["The measured optical gap is 2.94 eV, from a Tauc plot, at an unstated temperature, by diffuse reflectance, on a powder, taken here to be of the form with space group Pbam (Xiong et al., arXiv:2102.01154, 2021).", "A measured optical gap includes the effect of vibrations, which usually narrow it, by as much as 1 eV in the widest gaps. The exciton's binding lowers it too, and only some calculations include that. It can lie above a calculated one where the gap is indirect or forbidden, or where it is read from a Tauc plot, which depends on the kind of transition that is assumed."], "ground_state": {"method": "r²SCAN", "program": "dft", "energy_above_hull_meV_per_atom": 0, "magnetic_order": "none"}, "notes_on_the_results": {"notes": ["Every transition is moved up by 0.82 eV, which makes the least direct gap 3.02 eV, as in HSE06. The band gap in HSE06 is 2.75 eV, and without phonons nothing is absorbed between the two.", "The transition across r²SCAN's least direct gap, at Γ, is forbidden or nearly so: its Kane energy 2|p|²/m is under 0.01 eV. The first transition at that point whose mean Kane energy is 1 eV or more lies 0.13 eV higher.", "Some polarisation reaches 1 per μm at 3.14 eV, and at 3.29 eV all of them do, a spread of 0.15 eV. By axis, it is first reached at 3.24 eV along a, 3.14 eV along b and 3.29 eV along c.", "Up to 10 eV, the mean ε₂, smoothed, has peaks of 2.6 at 5.1 eV, 4.2 at 7.3 eV and 4.3 at 9.7 eV.", "Sunlight (AM1.5G) offers 3.5 mA/cm² above the band gap of 2.75 eV, of which a film 500 nm thick on a mirror, with no reflection at its front, absorbs 1.2 by direct transitions. With only the radiative loss of a perfect absorber with that gap, a film's efficiency would be 2.7%."]}, "run_times": {"this_property": ["HSE06 single point with band energies (14 atoms, 48 k-points, bands at 1 k-point): 25 s on 16 vCPUs (Intel Xeon).", "r²SCAN single point with independent-particle optics, 2 runs (14 atoms, 120 k-points): 16 s (1 k-point for the optics, 41 empty bands) and 2.9 min (62 empty bands) on 4 vCPUs (AMD EPYC).", "Together these used 19 vCPU-minutes."]}}